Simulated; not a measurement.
{"formula": "Fe7Ga3", "space_group": "C2/m", "property": "plasma frequency and Fermi velocity", "method": {"name": "r²SCAN", "program": "The DFT code and BoltzTraP2 26.3.1", "known_error": "In our tests on 28 metals, its plasma frequencies missed the measured ones by 13% in the median and were mostly too high, most of all in the magnets Fe and FeSn, at 1.7 and 2.6 times the measured."}, "notes": ["BoltzTraP2 interpolated the bands from 1326 irreducible k-points. The sums over the Fermi surface are at 300 K, without spin–orbit coupling. The plasma frequency is Drude's, unscreened. All electrons are taken to have one mean free path λ, which isn't calculated. Correlations that make electrons heavier are left out.", "These are the figures of the magnetic order that is given, and can change much with that order.", "The remaining notes are on the crystal's structure and ground state.", "r²SCAN puts the magnetic metals Cr, Fe and Co too low in energy beside many of their compounds, so one that has been made can seem unstable, most of all where that element is among its competing phases.", "r²SCAN can give a metal moments that are too large, or that the real one lacks, and can choose the wrong order."], "values": {"plasma_frequency_eV": 4.53, "rms_fermi_velocity_1e5_m_per_s": 4.84, "resistivity_times_mean_free_path_1e-16_ohm_m2": 14.2, "lowest_plasma_frequency_eV": 4.28, "highest_plasma_frequency_eV": 4.84, "resistivity_times_mean_free_path_along_best_axis_1e-16_ohm_m2": 13.3, "resistivity_times_mean_free_path_along_worst_axis_1e-16_ohm_m2": 14.8, "spin_polarisation_of_current_percent": 73}, "structure": {"cell": {"a": 13.772, "b": 3.43, "c": 5.352, "beta": 102}, "sites": [["Fe", "2a", 0, 0, 0], ["Fe", "4i", 0.1973, 0, 0.6004], ["Fe", "4i", 0.3992, 0, 0.191], ["Fe", "4i", 0.4028, 0, 0.6968], ["Ga", "2c", 0, 0, 0.5], ["Ga", "4i", 0.1977, 0, 0.1176]], "relaxed_in": "r²SCAN", "starting_structure": "a calculated one from the Open Quantum Materials Database"}, "ground_state": {"method": "r²SCAN", "program": "dft", "energy_above_hull_meV_per_atom": 18, "magnetic_order": "ferromagnetic"}, "notes_on_the_results": {"notes": ["The plasma frequency is 4.84 eV normal to the ab plane, 4.45 along a and 4.28 along b, with a root mean square of 4.53.", "The resistivity times λ is 13.3 × 10⁻¹⁶ Ω m² at 3° from c, 14.6 at 3° from the normal to the bc plane and 14.8 along b, with a harmonic mean of 14.2.", "The mean plasma frequency is 4.21 eV for the majority spin and 1.67 eV for the minority spin, which add in squares. In these sums the two spins have 0.17 and 0.24 states per eV and atom, with root-mean-square velocities of 7.02 and 2.33 × 10⁵ m/s. With one relaxation time, the current's spin polarisation is 73%, in favour of the majority spin."]}, "run_times": {"this_property": ["r²SCAN single point with band energies, 7 runs (10 atoms, 768 k-points, spin-polarised): from 28 s (bands at 184 k-points) to 40 s (bands at 442 k-points) on 16 vCPUs (AMD EPYC), summing to 3.9 min.", "BoltzTraP2, band interpolation and Boltzmann transport, 3 runs (10 atoms): from 23 s (12 bands, 184 irreducible k-points) to 33 s (13 bands, 1,326 irreducible k-points) on 4 vCPUs (Intel Xeon), summing to 86 s.", "Together these used 68 vCPU-minutes."]}}